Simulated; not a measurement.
{"series": "Selective deposition: a molecule's loss from a layer of thiophene on bare Cu(111), by each co-reactant", "what_changes": "the co-reactant", "about": "These values are gathered from the members' own records, and the series may have further members that aren't given here. A pair of members is compared in the methods that have both. The methods disagree on it if two put it in opposite orders, each by more than any stated margin, and it's otherwise too close to tell if one is within that margin. Signs are counted likewise. A percentage is null where the mean size is within the margin. Agreement between methods doesn't show that they're right.", "quantities": [{"quantity": "the energy of the fastest reaction's top, from the reactants, in eV", "methods_and_checks": ["Each member is the first loss from one small, full layer, of a molecule from its better-held half (or of the nearest pairs, for a disulfide). A molecule's going back as it came is left out of the losses by heat. Which sorts were searched depends on what lies near those molecules, such as a proton of the face's, so a difference between members may be their packings' doing. A lower path, or another reaction altogether, may exist. Plane-wave PAW DFT on slabs in the DFT code. Learned potentials proposed the structures, r²SCAN+rVV10 converged them, and any other method is a single point on those. Energies have no zero-point terms. The fastest of the searched reactions is taken for each member, by transition-state theory at 250 °C and 10 Pa, so its sort can change along the series. No rate can exceed the gas's collisions with a site. A star marks what is bound to the surface, and an amorphous face is one small patch, whose sites may not be typical. A product can fall back until its by-product leaves, or until a further step uses it up, which is assumed to take a second. An H atom that splits off an arriving molecule on a metal is assumed not to return. This method's transition states missed our check against measurements: r²SCAN+rVV10 put 18 of 19, mostly of small molecules on silicon and metals, lower against the gas than experiments do, and was off by 0.38 eV on average (76% of their mean size, or 3.7 decades in a rate at 250 °C), and rev-vdW-DF2 by 0.30 eV (59%). A second check judged r²SCAN+rVV10's mean errors by pass marks that we fixed beforehand. Its measurements are mostly of small molecules, and its desorptions mostly of weakly bound ones, near 200 K. The 55 free-energy barriers to desorption from metals were 22% off, mostly too high, which passes, but is no better than guessing one value for all (rev-vdW-DF2 was 30% off, mostly too low, and misses). Without Au and Ag r²SCAN+rVV10's error is 32%, which would miss. The 31 on bare oxides and graphite were 18% off, which passes (rev-vdW-DF2 was 29% off, and misses). The 20 prefactors of desorption were 1.5 decades off, mostly too high, which only just passes, but is no better than guessing one value for all. The 16 free-energy barriers to a first reaction on metals were 26% off, mostly too low, which misses (rev-vdW-DF2 was 26% off, mostly too low, and misses). The 14 free-energy barriers to a layer's decomposition on metals were 51% off, mostly too high, which misses, and is no better than guessing one value for all (rev-vdW-DF2 was 50% off, and misses). The worst was four times too high, in a perfect layer that left its fragments no free site, and 3 more layers gave no value. The 10 chances that a precursor reacts at a collision were 4.2 decades off, too high in 8, which misses, and is no better than guessing one value for all (rev-vdW-DF2 was 4.0 decades off, too high in 8, and misses). About half of those references are our estimates from the dose that saturates a face, whereas the calculation is for its best site. The 12 chances that H₂ or CH₄ reacts at a collision with a metal were 1.6 decades off, too high in 12, which passes (rev-vdW-DF2 was 1.0 decades off, too high in 10, and passes). The 43 full layers' densities were 27% off, which misses. On metals the outcome was right for 42 of 43 molecules that react on heating, and 18 of 27 that leave whole, which misses. Another 5 of its slowest cases hadn't ended. No rate was checked for a precursor of Mo, Ru or Hf, on a native oxide, or for any precursor on a layer. These are calculated steps on ideal slabs, and no forecast of whether or where a film grows, even where the methods agree. A rule that we built on such steps called 22 of 50 published cases of selective deposition rightly (44%), where always saying “no selectivity” gets 25."], "members": [{"member": "H₂ [hydrogen]", "note": "C₄H₃S* + H₂ → thiophene + H*. Its cell is the wider one. The layer is crowded, in that its weakest molecule gains 0.3 eV less than a lone one in r²SCAN+rVV10. Any one molecule's loss can relieve that, so a fast loss may only thin the layer.", "r²SCAN+rVV10": 0.98, "rev-vdW-DF2": 1.08, "optB88-vdW": 1.18}, {"member": "H₂O [water]", "note": "C₄H₃S* + H₂O → thiophene + OH*. A stretch of its way has no located saddle, and a higher one may lie there. Bonds changed as its surface was relaxed, so that may differ from its description. Its cell is the wider one. The face has rearranged under the bound molecule, in that 2 of its Cu–C and 1 of its Cu–S bonds parted. The binding includes that, and no barrier to it was searched for. The layer is crowded, in that its weakest molecule gains 0.3 eV less than a lone one in r²SCAN+rVV10. Any one molecule's loss can relieve that, so a fast loss may only thin the layer. ", "r²SCAN+rVV10": 0.59, "rev-vdW-DF2": 0.71, "optB88-vdW": 0.67}], "agreement": {"margin": 0.03, "all methods": {"on_each_member's_sign": {"agree": 2, "disagree": 0}, "on_each_pair's_order": {"agree": 1, "disagree": 0}}, "rev-vdW-DF2 against r²SCAN+rVV10": {"on_each_member's_sign": {"agree": 2, "disagree": 0}, "on_each_pair's_order": {"agree": 1, "disagree": 0}, "mean_difference": 0.11, "mean_absolute_difference_as_percent_of_the_mean_size": 14.0, "mean_absolute_difference_in_changes_between_members_as_percent_of_their_mean_size": 5.1}, "optB88-vdW against r²SCAN+rVV10": {"on_each_member's_sign": {"agree": 2, "disagree": 0}, "on_each_pair's_order": {"agree": 1, "disagree": 0}, "mean_difference": 0.14, "mean_absolute_difference_as_percent_of_the_mean_size": 17.8, "mean_absolute_difference_in_changes_between_members_as_percent_of_their_mean_size": 30.8}}}, {"quantity": "the fastest reaction's barrier from the bound molecule, in eV", "methods_and_checks": ["Each member is the first loss from one small, full layer, of a molecule from its better-held half (or of the nearest pairs, for a disulfide). A molecule's going back as it came is left out of the losses by heat. Which sorts were searched depends on what lies near those molecules, such as a proton of the face's, so a difference between members may be their packings' doing. A lower path, or another reaction altogether, may exist. Plane-wave PAW DFT on slabs in the DFT code. Learned potentials proposed the structures, r²SCAN+rVV10 converged them, and any other method is a single point on those. Energies have no zero-point terms. The fastest of the searched reactions is taken for each member, by transition-state theory at 250 °C and 10 Pa, so its sort can change along the series. No rate can exceed the gas's collisions with a site. A star marks what is bound to the surface, and an amorphous face is one small patch, whose sites may not be typical. A product can fall back until its by-product leaves, or until a further step uses it up, which is assumed to take a second. An H atom that splits off an arriving molecule on a metal is assumed not to return. This method's transition states missed our check against measurements: r²SCAN+rVV10 put 18 of 19, mostly of small molecules on silicon and metals, lower against the gas than experiments do, and was off by 0.38 eV on average (76% of their mean size, or 3.7 decades in a rate at 250 °C), and rev-vdW-DF2 by 0.30 eV (59%). A second check judged r²SCAN+rVV10's mean errors by pass marks that we fixed beforehand. Its measurements are mostly of small molecules, and its desorptions mostly of weakly bound ones, near 200 K. The 55 free-energy barriers to desorption from metals were 22% off, mostly too high, which passes, but is no better than guessing one value for all (rev-vdW-DF2 was 30% off, mostly too low, and misses). Without Au and Ag r²SCAN+rVV10's error is 32%, which would miss. The 31 on bare oxides and graphite were 18% off, which passes (rev-vdW-DF2 was 29% off, and misses). The 20 prefactors of desorption were 1.5 decades off, mostly too high, which only just passes, but is no better than guessing one value for all. The 16 free-energy barriers to a first reaction on metals were 26% off, mostly too low, which misses (rev-vdW-DF2 was 26% off, mostly too low, and misses). The 14 free-energy barriers to a layer's decomposition on metals were 51% off, mostly too high, which misses, and is no better than guessing one value for all (rev-vdW-DF2 was 50% off, and misses). The worst was four times too high, in a perfect layer that left its fragments no free site, and 3 more layers gave no value. The 10 chances that a precursor reacts at a collision were 4.2 decades off, too high in 8, which misses, and is no better than guessing one value for all (rev-vdW-DF2 was 4.0 decades off, too high in 8, and misses). About half of those references are our estimates from the dose that saturates a face, whereas the calculation is for its best site. The 12 chances that H₂ or CH₄ reacts at a collision with a metal were 1.6 decades off, too high in 12, which passes (rev-vdW-DF2 was 1.0 decades off, too high in 10, and passes). The 43 full layers' densities were 27% off, which misses. On metals the outcome was right for 42 of 43 molecules that react on heating, and 18 of 27 that leave whole, which misses. Another 5 of its slowest cases hadn't ended. No rate was checked for a precursor of Mo, Ru or Hf, on a native oxide, or for any precursor on a layer. These are calculated steps on ideal slabs, and no forecast of whether or where a film grows, even where the methods agree. A rule that we built on such steps called 22 of 50 published cases of selective deposition rightly (44%), where always saying “no selectivity” gets 25."], "members": [{"member": "H₂ [hydrogen]", "note": "C₄H₃S* + H₂ → thiophene + H*. Its cell is the wider one. The layer is crowded, in that its weakest molecule gains 0.3 eV less than a lone one in r²SCAN+rVV10. Any one molecule's loss can relieve that, so a fast loss may only thin the layer.", "r²SCAN+rVV10": 1.03, "rev-vdW-DF2": 1.13, "optB88-vdW": 1.25}, {"member": "H₂O [water]", "note": "C₄H₃S* + H₂O → thiophene + OH*. A stretch of its way has no located saddle, and a higher one may lie there. Bonds changed as its surface was relaxed, so that may differ from its description. Its cell is the wider one. The face has rearranged under the bound molecule, in that 2 of its Cu–C and 1 of its Cu–S bonds parted. The binding includes that, and no barrier to it was searched for. The layer is crowded, in that its weakest molecule gains 0.3 eV less than a lone one in r²SCAN+rVV10. Any one molecule's loss can relieve that, so a fast loss may only thin the layer. ", "r²SCAN+rVV10": 0.87, "rev-vdW-DF2": 0.94, "optB88-vdW": 0.94}], "agreement": {"margin": 0.03, "all methods": {"on_each_member's_sign": {"agree": 2, "disagree": 0}, "on_each_pair's_order": {"agree": 1, "disagree": 0}}, "rev-vdW-DF2 against r²SCAN+rVV10": {"on_each_member's_sign": {"agree": 2, "disagree": 0}, "on_each_pair's_order": {"agree": 1, "disagree": 0}, "mean_difference": 0.085, "mean_absolute_difference_as_percent_of_the_mean_size": 8.9, "mean_absolute_difference_in_changes_between_members_as_percent_of_their_mean_size": 18.7}, "optB88-vdW against r²SCAN+rVV10": {"on_each_member's_sign": {"agree": 2, "disagree": 0}, "on_each_pair's_order": {"agree": 1, "disagree": 0}, "mean_difference": 0.145, "mean_absolute_difference_as_percent_of_the_mean_size": 15.3, "mean_absolute_difference_in_changes_between_members_as_percent_of_their_mean_size": 93.7}}}, {"quantity": "the fastest reaction's effective free-energy barrier G at 250 °C and 10 Pa, in eV, such that its rate for a site is (kT/h) exp(−G/kT)", "methods_and_checks": ["Each member is the first loss from one small, full layer, of a molecule from its better-held half (or of the nearest pairs, for a disulfide). A molecule's going back as it came is left out of the losses by heat. Which sorts were searched depends on what lies near those molecules, such as a proton of the face's, so a difference between members may be their packings' doing. A lower path, or another reaction altogether, may exist. Plane-wave PAW DFT on slabs in the DFT code. Learned potentials proposed the structures, r²SCAN+rVV10 converged them, and any other method is a single point on those. Energies have no zero-point terms. The fastest of the searched reactions is taken for each member, by transition-state theory at 250 °C and 10 Pa, so its sort can change along the series. No rate can exceed the gas's collisions with a site. A star marks what is bound to the surface, and an amorphous face is one small patch, whose sites may not be typical. A product can fall back until its by-product leaves, or until a further step uses it up, which is assumed to take a second. An H atom that splits off an arriving molecule on a metal is assumed not to return. This method's transition states missed our check against measurements: r²SCAN+rVV10 put 18 of 19, mostly of small molecules on silicon and metals, lower against the gas than experiments do, and was off by 0.38 eV on average (76% of their mean size, or 3.7 decades in a rate at 250 °C), and rev-vdW-DF2 by 0.30 eV (59%). A second check judged r²SCAN+rVV10's mean errors by pass marks that we fixed beforehand. Its measurements are mostly of small molecules, and its desorptions mostly of weakly bound ones, near 200 K. The 55 free-energy barriers to desorption from metals were 22% off, mostly too high, which passes, but is no better than guessing one value for all (rev-vdW-DF2 was 30% off, mostly too low, and misses). Without Au and Ag r²SCAN+rVV10's error is 32%, which would miss. The 31 on bare oxides and graphite were 18% off, which passes (rev-vdW-DF2 was 29% off, and misses). The 20 prefactors of desorption were 1.5 decades off, mostly too high, which only just passes, but is no better than guessing one value for all. The 16 free-energy barriers to a first reaction on metals were 26% off, mostly too low, which misses (rev-vdW-DF2 was 26% off, mostly too low, and misses). The 14 free-energy barriers to a layer's decomposition on metals were 51% off, mostly too high, which misses, and is no better than guessing one value for all (rev-vdW-DF2 was 50% off, and misses). The worst was four times too high, in a perfect layer that left its fragments no free site, and 3 more layers gave no value. The 10 chances that a precursor reacts at a collision were 4.2 decades off, too high in 8, which misses, and is no better than guessing one value for all (rev-vdW-DF2 was 4.0 decades off, too high in 8, and misses). About half of those references are our estimates from the dose that saturates a face, whereas the calculation is for its best site. The 12 chances that H₂ or CH₄ reacts at a collision with a metal were 1.6 decades off, too high in 12, which passes (rev-vdW-DF2 was 1.0 decades off, too high in 10, and passes). The 43 full layers' densities were 27% off, which misses. On metals the outcome was right for 42 of 43 molecules that react on heating, and 18 of 27 that leave whole, which misses. Another 5 of its slowest cases hadn't ended. No rate was checked for a precursor of Mo, Ru or Hf, on a native oxide, or for any precursor on a layer. These are calculated steps on ideal slabs, and no forecast of whether or where a film grows, even where the methods agree. A rule that we built on such steps called 22 of 50 published cases of selective deposition rightly (44%), where always saying “no selectivity” gets 25."], "members": [{"member": "H₂ [hydrogen]", "note": "C₄H₃S* + H₂ → thiophene + H*. In r²SCAN+rVV10 that rate is 10^-6.6 s⁻¹. Its cell is the wider one. The layer is crowded, in that its weakest molecule gains 0.3 eV less than a lone one in r²SCAN+rVV10. Any one molecule's loss can relieve that, so a fast loss may only thin the layer.", "r²SCAN+rVV10": 2.04, "rev-vdW-DF2": 2.14, "optB88-vdW": 2.24}, {"member": "H₂O [water]", "note": "C₄H₃S* + H₂O → thiophene + OH*. A stretch of its way has no located saddle, and a higher one may lie there. Bonds changed as its surface was relaxed, so that may differ from its description. In r²SCAN+rVV10 that rate is 10^-4.5 s⁻¹. Its cell is the wider one. The face has rearranged under the bound molecule, in that 2 of its Cu–C and 1 of its Cu–S bonds parted. The binding includes that, and no barrier to it was searched for. The layer is crowded, in that its weakest molecule gains 0.3 eV less than a lone one in r²SCAN+rVV10. Any one molecule's loss can relieve that, so a fast loss may only thin the layer. ", "r²SCAN+rVV10": 1.82, "rev-vdW-DF2": 1.94, "optB88-vdW": 1.89}], "agreement": {"margin": 0.05, "all methods": {"on_each_member's_sign": {"agree": 2, "disagree": 0}, "on_each_pair's_order": {"agree": 1, "disagree": 0}}, "rev-vdW-DF2 against r²SCAN+rVV10": {"on_each_member's_sign": {"agree": 2, "disagree": 0}, "on_each_pair's_order": {"agree": 1, "disagree": 0}, "mean_difference": 0.11, "mean_absolute_difference_as_percent_of_the_mean_size": 5.7, "mean_absolute_difference_in_changes_between_members_as_percent_of_their_mean_size": 9.1}, "optB88-vdW against r²SCAN+rVV10": {"on_each_member's_sign": {"agree": 2, "disagree": 0}, "on_each_pair's_order": {"agree": 1, "disagree": 0}, "mean_difference": 0.135, "mean_absolute_difference_as_percent_of_the_mean_size": 7.0, "mean_absolute_difference_in_changes_between_members_as_percent_of_their_mean_size": 59.1}}}]}